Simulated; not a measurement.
{"property": "adsorption energy beyond DFT", "adsorbate": "aniline", "adsorbate_name": "aniline", "adsorbate_formula": "C6H7N", "surface": "TiN(111), with a full layer of NH in the places of the next N", "series": ["Adsorption of ammonia and the primary amines, RNH2, on TiN(111), with a full layer of NH in the places of the next N, changing the group R", "Adsorption of substituted benzenes on TiN(111), with a full layer of NH in the places of the next N, changing the substituent", "Adsorption of aniline on NHx-ended nitrides, changing the nitride", "Adsorption of aniline on TiN(111), changing how the surface is ended"], "definition": "The energy of the slab with one adsorbate, less those of the relaxed clean slab and the free adsorbate, so that a negative one means binding. It has no zero-point, thermal or spin–orbit term.", "slab": "The slab was cut from the bulk crystal, with 7 atomic layers, of which 4 are Ti. The lowest 3 are held at the bulk's places. A held layer of O covers its back. Its cell has 48 Ti, 48 N, 12 H and 12 O, and one adsorbate on one side, which is 1.08 per nm².", "structures": "A value beyond DFT is from single points on r²SCAN+rVV10's lattice and structures, and not at its own minimum. The structure with the adsorbate is the lowest found in which it stays whole, from poses that learned potentials proposed. No atom of it is within bonding distance of the surface, and it has no ordinary hydrogen bond.", "methods": {"RPA": "Exact exchange and the RPA's correlation on PBEsol's orbitals, with PAW, cutoffs of 570 eV for the orbitals and 200 eV for the response, and the DFT code's own corrections for that cutoff and for the mesh. It takes the whole slab, without spin, in a cell 26 Å high, with a shifted 2×2 mesh, and the free adsorbate in a box. The slab has Fermi–Dirac smearing of 0.1 eV.", "the functionals": "Plane-wave PAW DFT, with a dipole correction and Gaussian smearing of 0.2 eV, extrapolated to none. r²SCAN+rVV10 relaxed the slabs at a cutoff of 570 eV with a shifted 2×2 mesh, and their energies are single points with a shifted 3×3 mesh. rev-vdW-DF2 and vdW-DF2 each relaxed the lowest structure and its references again, with no search of its own (so a looser form may be lower in it) and with the slab scaled to its own lattice, at 510 eV (570 for vdW-DF2). The free adsorbate is in a box, at Γ with 0.01 eV of smearing, relaxed from a conformer that the learned potential OrbMol chose. The DFT code's cutoffs are the middle of a smooth edge, and its single points have its search for lower electronic states. The slab's runs have no spin."}, "known_errors": {"beyond DFT": "This sort of face and adsorbate is unchecked against measurements. In tests of convergence alone, a finer mesh or a higher response cutoff moved the RPA by 0.01 eV (1%) on average.", "the functionals": "This sort of face wasn't checked against measurements. On others r²SCAN+rVV10 mostly bound small adsorbates too strongly, with mean errors of 23% for atoms, radicals and CO on bare metals, 31% for other molecules there and 41% on bare conducting compounds. Against the RPA on its own structures, on Cu, Ru, Mo and TiN, r²SCAN+rVV10 bound molecules more strongly by 0.42 eV on average (44%, in 38 cases), and atoms and radicals by 0.45 eV (12%, in 17). rev-vdW-DF2 did so by 21% and 13%. In 70 random cases, two searches that were at least as thorough as this one differed by over 0.05 eV in five (by up to 1.2 eV, or about 50%), and in a sixth only one of them found a minimum with the molecule whole. So a lower structure is missed in a few per cent or more. In 25 cases, 1.3 to 2 times the area moved the energy by 0.02 eV on average (1%), and 0.19 at most. On ten metallic faces two more held layers moved CO's and O's energies by 0.06 eV on average (2%), and by 0.13 at most."}, "notes": ["The full, ordered layer is an idealised ending."], "adsorption_energy_eV": {"RPA": -0.47, "r²SCAN+rVV10": -0.6, "rev-vdW-DF2": -0.5, "vdW-DF2": -0.51}, "agreement": "All the methods agree on the sign.", "structure": {"about": "In Å, from the slab's nearest atom, with z along the outward normal.", "cell_ang": [[10.347, 0.0, 0.0], [-5.174, 8.961, 0.0], [0.0, 0.0, 31.0]], "adsorbate": ["N -0.94 1.48 2.08", "C 0.45 1.48 2.20", "C 1.16 0.27 2.28", "C 2.54 0.28 2.43", "C 3.24 1.48 2.50", "C 2.54 2.68 2.43", "C 1.16 2.68 2.28", "H -1.32 2.31 1.65", "H -1.32 0.65 1.64", "H 0.62 -0.67 2.22", "H 3.07 -0.66 2.49", "H 4.32 1.48 2.62", "H 3.07 3.62 2.49", "H 0.62 3.62 2.23"], "nearest_atoms_of_the_slab": ["H 0.00 0.00 0.00", "H 0.00 2.97 0.00", "H -2.85 1.49 0.02", "H 2.44 1.49 0.01", "H 2.43 -1.45 0.02", "H 2.43 4.43 0.02", "N -0.14 0.00 -1.00", "N -0.14 2.99 -1.00", "H 4.97 0.01 0.02", "H 4.97 2.96 0.02", "H -2.76 -1.53 0.03", "H -2.77 4.51 0.03", "N -2.74 1.50 -0.99", "H -0.15 -3.00 0.02", "H -0.15 5.97 0.02", "N 2.43 1.50 -1.00", "N 2.43 -1.49 -0.99", "N 2.43 4.48 -0.99", "N -2.74 -1.49 -0.99", "N -2.74 4.48 -0.99", "Ti -1.87 0.01 -2.05", "Ti -1.87 3.00 -2.05"]}, "run_times": ["the RPA on PBEsol's orbitals, in the DFT code, 3 runs (14 to 134 atoms): 38 to 203 s each on one H200."]}